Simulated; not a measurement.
{"formula": "LiZnNbO4", "space_group": "P4_322", "property": "relaxed structure and ground state", "method": {"name": "RPBE", "program": "dft", "in_general": "The crystal is relaxed with density functional theory in a plane-wave PAW code, using RPBE, a GGA functional, with spin. DFT starts from a learned potential's guess (PET-MAD or PET-OMat) where that lies near the starting structure, and from the starting structure too where the guess goes far. A few collinear magnetic orders are tried wherever a moment survives, and the relaxation keeps the starting symmetry unless such an order lowers it. All this is at 0 K, for perfectly ordered crystals, without zero-point energy, spin–orbit coupling, a Hubbard U or long-range dispersion forces."}, "structure": {"cell": {"a": 6.203, "c": 8.567}, "sites": [["Li", "4a", 0, 0.22, 0], ["Zn", "4c", 0.2596, 0.2596, 0.625], ["Nb", "4b", 0.5, 0.2147, 0], ["O", "8d", 0.0203, 0.2667, 0.2552], ["O", "8d", 0.2671, 0.4839, 0.0192]], "relaxed_in": "RPBE", "starting_structure": "a measured one from the Crystallography Open Database", "before_relaxation": {"space_group": "P4_322", "cell": {"a": 6.08, "c": 8.399}, "sites": [["Li", "4a", 0, 0.2254, 0], ["Zn", "4c", 0.2619, 0.2619, 0.625], ["Nb", "4b", 0.5, 0.2156, 0], ["O", "8d", 0.0186, 0.2637, 0.2549], ["O", "8d", 0.2679, 0.4794, 0.0172]]}}, "values": {"volume_Å3_per_atom": 11.77, "density_g_per_cm3": 4.62, "formation_energy_eV_per_atom": -2.108, "band_gap_eV": 2.92, "least_direct_gap_eV": 3.0, "magnetic_order": "none"}, "measured": ["Measured at an unlisted temperature: a = 6.080 Å and c = 8.399 Å (Marin et al., Journal of Solid State Chemistry 113, 413, 1994; COD 1544336). The relaxed volume is 6.2% larger. In the measured cell, the relaxed fractional coordinates put every atom within 0.04 Å of its measured place."], "notes_on_the_results": {"notes": ["Relaxed LiZnNbO₄: space group P4_322, 28 atoms in the primitive cell, 11.77 Å³ per atom, 4.62 g/cm³", "Neighbours: Li has 6 O (2 at 2.07, 2 at 2.21 and 2 at 2.34 Å) [LiO₆ octahedron, uneven bonds, angles 78 to 106°]. Zn has 4 O (2 at 2.01 and 2 at 2.02 Å) [ZnO₄ tetrahedron]. Nb has 6 O (2 at 1.88, 2 at 2.01 and 2 at 2.21 Å) [NbO₆ octahedron, uneven bonds, angles 77 to 100°]. O1 has 1 Nb at 1.88 Å, 1 Zn at 2.02 Å and 2 Li at 2.07 and 2.21 Å. O2 has 2 Nb at 2.01 and 2.21 Å, 1 Zn at 2.01 Å and 1 Li at 2.34 Å. The shortest Li–Li distance is 2.88 Å, Li–Nb 3.06 Å, Nb–Nb 3.29 Å, Zn–Nb 3.47 Å, Li–Zn 3.55 Å and Zn–Zn 3.67 Å.", "Formation energy: −2.108 eV per atom, from bcc Li (space group Im-3m), hcp Zn (space group P6_3/mmc), bcc Nb (space group Im-3m) and O₂ molecules.", "Magnetism: no moments survive from a start with parallel spins.", "Band gap (RPBE): 2.92 eV, indirect, from M to Γ. The least direct gap is 3.00 eV, at Γ."]}, "run_times": {"this_calculation": ["The learned potential PET-MAD, first guess at the structure, which DFT may not use (28 atoms): 12 s on 4 vCPUs (Intel Xeon).", "RPBE single point, 2 runs (28 atoms): 16 s (108 k-points) and 19 s (36 k-points, spin-polarised) on 4 vCPUs.", "RPBE relaxation (28 atoms, 36 k-points, 8 steps): 17 s on 4 vCPUs (AMD EPYC).", "RPBE single point with band energies (28 atoms, 36 k-points, bands at 42 k-points): 8 s on 16 vCPUs (AMD EPYC).", "RPBE single point with band energies, 2 runs (28 atoms, 36 k-points): 12 s (bands at 7 k-points) and 27 s (bands at 13 k-points) on 4 vCPUs.", "Together these used 9.0 vCPU-minutes."]}}